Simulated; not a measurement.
{"formula": "Mg2ScTaO6", "space_group": "R3", "property": "surface energy and band edges", "of": {"face": "(0 1 -1 2)", "terminations": ["half a plane of O, with O at 0.13 Å and 2 Mg at 0.42 Å beneath it as cut", "half a plane of O, with 2 O at 1.43 Å beneath it as cut"]}, "method": {"name": "r²SCAN on a slab", "program": "dft"}, "notes": ["The cut leaves half of one plane on each side, and a face that ends in a whole plane can have very different values.", "The cut breaks 10.4 Mg–O (2.02 to 2.20 Å), 5.2 Sc–O (2.03 to 2.22 Å) and 1.7 Ta–O (1.93 Å) bonds per nm², for the two new faces together.", "The slab's two sides differ, so its energy and stress are their means, and any pair of numbers is in the order of the terminations.", "The slab is bare and stoichiometric. A learned potential (PET-OMat) chose its cut.", "The values leave out spin–orbit coupling.", "The remaining notes are on the crystal's structure and ground state.", "In a wide-gap oxide of Ti, V, Nb, Ta, Mo or W, the gap in r²SCAN is typically 0 to 15% below the measured edge of absorption, by our tests.", "With spin–orbit coupling a gap in r²SCAN is usually too narrow, so it needn't be nearer the real one than the gap without."], "caution": "Some of these results are doubtful; see the notes after them.", "structure": {"cell": {"a": 5.201, "c": 14.052}, "sites": [["Mg", "3a", 0, 0, 0], ["Mg", "3a", 0, 0, 0.499], ["Sc", "3a", 0, 0, 0.7123], ["Ta", "3a", 0, 0, 0.2074], ["O", "9b", 0.0327, 0.3444, 0.2715], ["O", "9b", 0.0408, 0.6709, 0.7756]], "relaxed_in": "r²SCAN", "starting_structure": "a calculated one from the Alexandria database", "slab": {"atoms": 100, "thickness_A": 19.0, "surface_cell": {"a": 7.62, "b": 7.62, "gamma": 86.1}}}, "values": {"mean_surface_energy_J_per_m2": null, "ionisation_energy_eV": null, "electron_affinity_eV": null}, "ground_state": {"method": "r²SCAN", "program": "dft", "energy_above_hull_meV_per_atom": 15, "magnetic_order": "none"}, "notes_on_the_results": {"notes": ["Those differ slightly, which adds to the error of any difference between the runs, and can by itself fail a check.", "As cut, the slab has an electric field inside, from a polar cut or from charge that passes between its sides, and it wasn't relaxed. Another termination of this face needn't have one. Such a field tilts a slab's levels, and makes its energy depend on its thickness. So its figures are unreliable, and none is given as a value."], "on_the_method": {"known_error": "None applies, since it gives no value."}}, "run_times": {"this_property": ["The learned potential PET-OMat, first guess at the structure, which DFT may not use (10 atoms): 10 s on 4 vCPUs (AMD EPYC).", "The learned potential PET-OMat, screening and relaxations of candidate slabs, 6 runs (at most 128 atoms): from 1.7 min (1 face) to 9.6 min (14 faces) on 16 vCPUs (AMD EPYC), summing to 22 min.", "r²SCAN single point, 2 runs (50 atoms, cell with vacuum): 34 s (16 k-points) and 1.8 min (121 k-points) on 16 vCPUs (AMD EPYC).", "r²SCAN single point, 8 runs: from 9 s (10 atoms, 96 k-points) to 40 s (40 atoms, 6 k-points, cell with vacuum) on 4 vCPUs (Intel Xeon), summing to 2.2 min.", "r²SCAN single point, 19 runs: from 15 s (40 atoms, 12 k-points, cell with vacuum) to 5.9 min (100 atoms, 64 k-points, cell with vacuum) on 16 vCPUs, summing to 26 min.", "r²SCAN relaxation in a fixed cell, 2 runs (9 k-points, cell with vacuum): 17 s (40 atoms, 5 steps) and 41 s (60 atoms, 7 steps) on 16 vCPUs (AMD EPYC).", "r²SCAN single point with band energies (60 atoms, 12 k-points, bands at 29 k-points, cell with vacuum): 69 s on 16 vCPUs (Intel Xeon).", "r²SCAN single point with band energies (10 atoms, 4×4×4 k-mesh, bands at 1 k-point): 6 s on 4 vCPUs (Intel Xeon).", "HSE06 single point with band energies (10 atoms, 4×4×4 k-mesh, bands at 5 k-points): 14 s on 16 vCPUs (AMD EPYC).", "HSE06 single point (40 atoms, 6 k-points, cell with vacuum): 50 s on 16 vCPUs (AMD EPYC).", "Together these used 15 vCPU-hours.", "These runs were for 8 cuts of its faces together."]}}